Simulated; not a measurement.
{"formula": "Cd2Si2AsP3", "space_group": "C2", "property": "effective masses", "method": {"name": "r²SCAN without spin–orbit coupling or phonons, as the bare bands' conductivity masses, averaged over each edge's carriers at 300 K", "program": "The DFT code and BoltzTraP2 26.3.1", "known_error": "In our tests against HSE06 with spin–orbit coupling, r²SCAN's mean masses were 8% off for the electrons of 12 semiconductors and 13% off for the holes of nine, which were mostly too light."}, "notes": ["A carrier's mass is the harmonic mean over directions.", "The distance to the next band is the least at one k-point, among the states within 0.1 eV of the edge.", "The remaining notes are on the crystal's structure and ground state.", "The gap in r²SCAN is typically 20 to 30% too narrow, by our tests."], "structure": {"cell": {"a": 12.007, "b": 5.73, "c": 5.77, "beta": 118.15}, "sites": [["Cd", "4c", 0.1289, 0, 0.8714], ["Si", "4c", 0.1271, 0.487, 0.3822], ["As", "2a", 0, 0.7015, 0], ["P", "2b", 0, 0.2859, 0.5], ["P", "4c", 0.2497, 0.2394, 0.2969]], "relaxed_in": "r²SCAN", "starting_structure": "a calculated one from the Open Quantum Materials Database"}, "values": {"electron_mass_mₑ": 0.37, "electron_masses_by_direction_mₑ": {"at 2° from c": 0.3, "along b": 0.3, "at 2° from the normal to the bc plane": 0.64}, "electron_density_of_states_mass_mₑ": 0.38, "effective_density_of_conduction_states_at_300_K_per_cm3": 5.8e+18, "conduction_bottom_at": "Γ", "distance_to_the_next_conduction_band_eV": 0.56, "hole_mass_mₑ": 0.39, "hole_masses_by_direction_mₑ": {"at 30° from the normal to the bc plane": 0.22, "along b": 0.51, "at 30° from c": 0.78}, "hole_density_of_states_mass_mₑ": 0.41, "effective_density_of_valence_states_at_300_K_per_cm3": 6.7e+18, "valence_top_at": "Γ", "distance_to_the_next_valence_band_eV": 0.22}, "ground_state": {"method": "r²SCAN", "program": "dft", "energy_above_hull_meV_per_atom": 3, "magnetic_order": "none"}, "run_times": {"this_property": ["r²SCAN single point with band energies (8 atoms, 60 k-points, bands at 86 k-points): 38 s on 4 vCPUs (Intel Xeon).", "r²SCAN single point with band energies, 4 runs (8 atoms, 60 k-points): from 8 s (bands at 266 k-points) to 25 s (bands at 320 k-points) on 16 vCPUs, summing to 60 s.", "BoltzTraP2, band interpolation and Boltzmann transport (8 atoms, 4 bands, 609 irreducible k-points): 6 s on 4 vCPUs (Intel Xeon).", "Together these used 19 vCPU-minutes."]}}